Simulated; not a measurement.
{"material": "P4/mmm FePt(001) on P6₃/mcm Hf₅Al₃N(10-10)", "family": "joints between two conductors", "design": {"substrate": "Hf5Al3N", "film": "FePt", "fit": 1}, "method": "One abrupt interface between two stoichiometric slabs in vacuum, at 0 K, with the film strained to the substrate. Indices are on the axes of each space group's standard setting. Each crystal was relaxed beforehand in r²SCAN+rVV10 in VASP. The learned potential PET-MAD ranked its faces and endings, and with D3 chose the arrangement, and but for magnetic metals and some other magnets set the film's thinning and inner displacements and each slab's far face, which DFT holds as they are. r²SCAN+rVV10 in our DFT code (PAW, 480 eV, dipole correction) relaxed up to 6 Å on each side of the interface, and the same atoms of each slab alone, for up to three pairs of endings. The values are those of the pair with the highest work of separation less the cost of its two cuts, which is the potential's less what the bare slabs gain in DFT.", "check_against_measurements": {"summary": "The works were compared with published values for 30 pairs. The 6 pairs of solid elements, whose values rest on estimated surface energies, were 0.27 J/m² off (root mean square), but the 24 of a metal on a carbide, nitride or boride, mostly measured as liquid drops and then raised by 28% (the median by which the solid metals' calculated surface energies exceed their liquids' measured surface tensions), were 1.3 J/m² too high on average, and their differences hardly beat predicting none (1.15 against 1.26 J/m²). The work functions of 41 faces, nearly all of elements, were 0.31 eV off, and 0.11 eV too low on average. Works between other compounds, and the distance, are unchecked. About a fifth of the library was added after this comparison: most of its magnets, ordered alloys and semimetals, every crystal of over 24 atoms, and those with Pr, Nd or a noble gas.", "properties": {"work of separation": {"bar": "missed, with an error in a change of 1.18 J/m², against a bar of 0.45 and 1.44 for predicting no change", "least_change_taken_as_resolved": "1.45 J/m²"}, "contact potential": {"bar": "missed, with an error in a change of 0.41 eV, against a bar of 0.30 and 0.82 for predicting no change", "least_change_taken_as_resolved": "0.45 eV"}}}, "warnings": ["Nothing tests how far the two crystals would react in time, or whether this interface could be grown. Other faces, endings or oxygen contents can give very different values."], "substrate": {"formula": "Hf5Al3N", "space_group": "P6_3/mcm", "lattice_lengths_A": [8.031, 8.031, 5.629], "face": "(10-10)", "cells_in_the_ending": 1, "outer_planes_before_relaxing": "Al₂, Hf₂ at 0.5 Å, Hf₂ at 1.2 Å, Hf₂Al₂N₂ at 2.8 Å", "on_the_relaxed_bare_face": "each element's outermost atom lies at a depth of 0.0 Å for Al, 0.6 Å for Hf and 2.9 Å for N", "bare_work_function_eV": 4.72}, "film": {"formula": "FePt", "space_group": "P4/mmm", "lattice_lengths_A": [2.727, 2.727, 3.709], "face": "(001)", "cells_in_the_ending": 1, "outer_planes_before_relaxing": "Pt, Fe at 1.9 Å", "on_the_relaxed_bare_face": "each element's outermost atom lies at a depth of 0.0 Å for Pt and 1.8 Å for Fe", "note": "The lattice lengths are the unstrained crystal's, and the bare levels the strained film's.", "bare_work_function_eV": 5.18}, "fit": "6 cells of FePt(001) on 1 of Hf₅Al₃N(10-10), with [100] along [0001], in 45.2 Å² and 84 atoms; the film is strained by +3.2% and −1.8% in the plane and −0.8% along its normal", "values": {"work_of_separation_J_per_m2": 4.95, "shortest_distance_across_A": 2.49, "contact_potential_eV": 0.45}, "standard_errors": {}, "definitions": {"work_of_separation_J_per_m2": "The energy to part the interface into two relaxed slabs, with the film still strained.", "shortest_distance_across_A": "The shortest distance between an atom of the substrate and one of the film.", "contact_potential_eV": "The film's work function less the substrate's, on the bare faces that join."}, "search": ["the learned potential PET-MAD, with D3's dispersion, relaxed 32 placings of 2 pairs of endings, and has a work of separation of 5.04 J/m² for this one", "Hf₅Al₃N ends, before relaxing and in one cell of its face, in Al₂, Hf₂ at 0.5 Å, Hf₂ at 1.2 Å, Hf₂Al₂N₂ at 2.8 Å", "FePt ends, before relaxing and in one cell of its face, in Pt, Fe at 1.9 Å", "the potential has no spin, and was given Cr in place of Fe", "in the search, ferromagnetic FePt kept its bulk's structure throughout"], "other_endings": ["in the same DFT with FePt ending in Fe, Pt at 1.9 Å, which ranks 0.86 J/m² behind: contact potential −0.21 eV and work of separation 4.15 J/m², with a bare work function of 4.51 eV for FePt and Fe–Al nearest across (its joined cell's furthest atom, of Al, moved 0.27 Å)"], "bonding": "shortest distance across 2.49 Å (Pt–Al, the film's atom first); contacts within 1.17 times their covalent radii and 0.7 Å of both atoms' shortest: Pt–Al 17.7 per nm² at 2.49–2.51 Å, Pt–Hf 17.7 per nm² at 2.68–3.04 Å", "structure": {"cell_A": [[5.629, 0.0, 0.0], [0.0, 8.031, 0.0], [0.0, 0.0, 40.32]], "symbols": "Al Al Hf Hf Hf Hf Hf Hf Al Al N N Hf Hf Hf Hf Al Al Al Al Hf Hf Hf Hf Hf Hf Al Al N N Hf Hf Hf Hf Al Al Fe Pt Fe Pt Fe Pt Fe Pt Fe Pt Fe Pt Fe Pt Fe Pt Fe Pt Fe Pt Fe Pt Fe Pt Fe Pt Fe Pt Fe Pt Fe Pt Fe Pt Fe Pt Fe Pt Fe Pt Fe Pt Fe Pt Fe Pt Fe Pt", "substrate_atoms": 36, "positions_from_the_learned_potential_A": [[4.22, 5.57, 6.55], [1.41, 2.46, 6.55], [0.0, 0.0, 7.13], [2.82, 0.0, 7.13], [1.41, 4.93, 7.93], [4.22, 3.1, 7.93], [4.22, 5.83, 9.44], [1.41, 2.2, 9.44], [4.22, 0.77, 9.46], [1.41, 7.26, 9.46], [0.0, 4.01, 9.47], [2.82, 4.01, 9.47], [4.22, 3.11, 11.04], [1.41, 4.92, 11.04], [0.0, 0.0, 11.78], [2.81, 0.0, 11.78], [1.41, 2.39, 12.26], [4.22, 5.64, 12.26], [4.22, 1.62, 13.6], [1.41, 6.41, 13.6], [0.0, 4.02, 14.09], [2.81, 4.02, 14.09], [1.41, 0.89, 14.85], [4.23, 7.15, 14.85], [4.22, 1.79, 16.44], [1.41, 6.24, 16.44], [4.22, 4.83, 16.34], [1.41, 3.2, 16.34], [5.63, 8.03, 16.44], [2.81, 8.03, 16.43], [4.22, 7.07, 18.05], [1.4, 0.96, 18.04], [5.63, 4.02, 18.56], [2.81, 4.02, 18.56], [1.41, 6.53, 19.23], [4.22, 1.5, 19.23], [1.42, 4.02, 33.77], [2.82, 2.68, 31.93], [1.42, 4.02, 30.09], [2.82, 2.68, 28.25], [1.42, 4.02, 26.41], [2.82, 2.68, 24.57], [1.42, 4.02, 22.73], [2.82, 2.68, 20.89], [1.42, 1.34, 33.77], [2.82, 8.03, 31.93], [1.42, 1.34, 30.09], [2.82, 8.03, 28.25], [1.42, 1.34, 26.41], [2.82, 8.03, 24.57], [1.42, 1.34, 22.73], [2.82, 8.03, 20.89], [1.42, 6.69, 33.77], [2.82, 5.35, 31.93], [1.42, 6.69, 30.09], [2.82, 5.35, 28.25], [1.42, 6.69, 26.41], [2.82, 5.35, 24.57], [1.42, 6.69, 22.73], [2.82, 5.35, 20.89], [4.23, 4.02, 33.77], [0.01, 2.68, 31.93], [4.23, 4.02, 30.09], [0.01, 2.68, 28.25], [4.23, 4.02, 26.41], [0.01, 2.68, 24.57], [4.23, 4.02, 22.73], [0.01, 2.68, 20.89], [4.23, 1.34, 33.77], [0.01, 8.03, 31.93], [4.23, 1.34, 30.09], [0.01, 8.03, 28.25], [4.23, 1.34, 26.41], [0.01, 8.03, 24.57], [4.23, 1.34, 22.73], [0.01, 8.03, 20.89], [4.23, 6.69, 33.77], [0.01, 5.35, 31.93], [4.23, 6.69, 30.09], [0.01, 5.35, 28.25], [4.23, 6.69, 26.41], [0.01, 5.35, 24.57], [4.23, 6.69, 22.73], [0.01, 5.35, 20.89]], "relaxed_positions_A": [[4.22, 5.57, 6.55], [1.41, 2.46, 6.55], [0.0, 0.0, 7.13], [2.82, 0.0, 7.13], [1.41, 4.93, 7.93], [4.22, 3.1, 7.93], [4.22, 5.83, 9.44], [1.41, 2.2, 9.44], [4.22, 0.77, 9.46], [1.41, 7.26, 9.46], [0.0, 4.01, 9.47], [2.82, 4.01, 9.47], [4.22, 3.11, 11.04], [1.41, 4.92, 11.04], [0.0, 0.0, 11.78], [2.81, 0.0, 11.78], [1.41, 2.39, 12.26], [4.22, 5.64, 12.26], [4.22, 1.62, 13.6], [1.41, 6.41, 13.6], [0.0, 4.02, 14.09], [2.81, 4.02, 14.09], [1.41, 0.89, 14.86], [4.22, 7.14, 14.86], [4.22, 1.8, 16.43], [1.41, 6.23, 16.43], [4.22, 4.82, 16.36], [1.41, 3.21, 16.36], [5.63, 8.03, 16.46], [2.82, 8.03, 16.46], [4.22, 7.09, 18.04], [1.41, 0.94, 18.04], [5.63, 4.02, 18.59], [2.81, 4.01, 18.6], [1.41, 6.45, 19.21], [4.22, 1.58, 19.21], [1.41, 4.02, 33.64], [2.82, 2.68, 31.8], [1.41, 4.02, 29.96], [2.82, 2.68, 28.12], [1.41, 4.02, 26.28], [2.82, 2.67, 24.42], [1.41, 4.06, 22.68], [2.79, 2.67, 20.92], [1.41, 1.34, 33.64], [2.82, 8.03, 31.8], [1.41, 1.34, 29.96], [2.82, 8.03, 28.12], [1.41, 1.34, 26.28], [2.82, 8.03, 24.47], [1.42, 1.21, 22.6], [2.82, 8.03, 20.56], [1.41, 6.69, 33.64], [2.82, 5.35, 31.8], [1.41, 6.69, 29.96], [2.82, 5.35, 28.12], [1.41, 6.69, 26.28], [2.82, 5.37, 24.42], [1.41, 6.8, 22.59], [2.86, 5.36, 20.92], [4.23, 4.02, 33.64], [0.01, 2.68, 31.8], [4.23, 4.02, 29.96], [0.01, 2.68, 28.12], [4.23, 4.02, 26.28], [0.01, 2.67, 24.42], [4.23, 3.97, 22.68], [0.05, 2.67, 20.91], [4.23, 1.34, 33.64], [0.01, 8.03, 31.8], [4.23, 1.34, 29.96], [0.01, 8.03, 28.12], [4.23, 1.34, 26.28], [0.01, 8.03, 24.46], [4.23, 1.23, 22.59], [0.0, 8.03, 20.55], [4.23, 6.69, 33.64], [0.01, 5.35, 31.8], [4.23, 6.69, 29.96], [0.01, 5.35, 28.12], [4.23, 6.69, 26.28], [0.0, 5.37, 24.42], [4.23, 6.82, 22.6], [-0.04, 5.36, 20.92]], "largest_force_eV_per_A": 0.024}, "run_times": ["structure search with the learned potential PET-MAD and D3 (84 atoms): 88 s on 16 vCPUs (Intel Xeon).", "r²SCAN+rVV10 relaxation of a slab in our DFT code, 5 runs (36 to 84 atoms): 55 to 2,496 s each on 16 vCPUs (AMD EPYC).", "r²SCAN+rVV10 single point of a slab in our DFT code, 4 runs (36 to 84 atoms): 57 to 427 s each on 16 vCPUs (AMD EPYC, Intel Xeon).", "r²SCAN+rVV10 single point of a slab in our DFT code (84 atoms): 6,693 s on 16 vCPUs (AMD EPYC)."]}